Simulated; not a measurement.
{"formula": "LiBiO2", "space_group": "Ibam", "property": "electric field gradients and quadrupole couplings", "method": {"name": "r²SCAN+rVV10", "program": "dft", "known_error": "In our tests on 74 crystals, 83 quadrupole couplings of various elements lay typically 10% from the measured ones, and within 25% four times in five, though small ones can be far off."}, "notes": ["The gradients are for atoms at rest. Vzz is the tensor's principal value of largest size. A coupling is the size of eQVzz/h, for the isotope's tabulated quadrupole moment Q (Stone, IAEA, INDC(NDS)-0833, 2021, and for Bi arXiv:2503.19488). A site's number counts its element's sites in the structure's order. The gradients are calculated with harder PAW data than usual, which can change the gradients at elements other than Bi by about a tenth.", "Spin–orbit coupling is left out, which can move the gradients at and beside Bi. In our tests it moved some heavy elements' by next to nothing, and Bi's in Bi₂Se₃ by over half.", "The remaining notes are on the crystal's structure and ground state.", "Without spin–orbit coupling, a wide gap in r²SCAN+rVV10 of an oxide of Bi is typically within about 10% of the measured edge of absorption.", "With spin–orbit coupling a gap in r²SCAN+rVV10 is usually too narrow, so it needn't be nearer the real one than the gap without."], "caution": "Some of these results are doubtful; see the notes after them.", "structure": {"cell": {"a": 5.301, "b": 18.138, "c": 4.658}, "sites": [["Li", "8g", 0, 0.2488, 0.25], ["Bi", "8j", 0.2434, 0.0896, 0], ["O", "8j", 0.153, 0.9167, 0], ["O", "8j", 0.2462, 0.7021, 0]], "relaxed_in": "r²SCAN+rVV10", "starting_structure": "a calculated one from the Materials Project"}, "values": {"sites": {"Li": {"Vzz_1e21_V_per_m2": -0.156, "asymmetry": 0.21, "isotope": "7Li", "quadrupole_coupling_size_MHz": 0.151, "highest_NQR_line_MHz": 0.076}, "Bi": {"Vzz_1e21_V_per_m2": -72.0, "asymmetry": 0.87, "Vzz_axis": "at 38° to its shortest bond (to O)", "isotope": "209Bi", "quadrupole_coupling_size_MHz": 734, "highest_NQR_line_MHz": 115}, "O1": {"Vzz_1e21_V_per_m2": -7.03, "asymmetry": 0.35, "isotope": "17O", "quadrupole_coupling_size_MHz": 4.35, "highest_NQR_line_MHz": 1.28}, "O2": {"Vzz_1e21_V_per_m2": 7.44, "asymmetry": 0.11, "isotope": "17O", "quadrupole_coupling_size_MHz": 4.61, "highest_NQR_line_MHz": 1.38}}}, "ground_state": {"method": "r²SCAN+rVV10", "program": "dft", "energy_above_hull_meV_per_atom": 0, "magnetic_order": "none"}, "notes_on_the_results": {"notes": ["By Löwdin's projections, Bi's p orbital along the axis of Vzz holds 0.76 electrons, and the two across it 0.56 each on average. These counts move charge from anions to cations, so they compare only between sites with like neighbours, and to about 0.03 electron. In our tests such counts followed large changes of a gradient, but not always those of about 10%.", "Where the asymmetry is near 1, Vzz's sign and axis say little."]}, "run_times": {"this_property": ["r²SCAN+rVV10 single point with electric field gradients (16 atoms, 160 k-points, 800 eV cutoff): 38 s on 4 vCPUs (AMD EPYC).", "r²SCAN+rVV10 single point (16 atoms, 160 k-points): 26 s on 4 vCPUs (AMD EPYC).", "Together these used 4.3 vCPU-minutes."]}}